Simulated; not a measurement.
{"formula": "Zr3Al3C5", "space_group": "P6_3/mmc", "property": "a calculation that gave no result", "of": {"calculation": "a search for hops in a learned potential", "settings": {"ion": "Al", "by": "interstitial"}}, "method": {"name": "a search for hops in a learned potential, for the crystal as relaxed in r²SCAN", "program": "UPET 0.3.1, and the DFT code"}, "structure": {"cell": {"a": 3.348, "c": 27.636}, "sites": [["Zr", "2a", 0, 0, 0], ["Zr", "4f", "1/3", "2/3", 0.5955], ["Al", "2b", 0, 0, 0.25], ["Al", "4f", "1/3", "2/3", 0.1774], ["C", "2c", "1/3", "2/3", 0.25], ["C", "4e", 0, 0, 0.1525], ["C", "4f", "1/3", "2/3", 0.0502]], "relaxed_in": "r²SCAN", "starting_structure": "a calculated one from the Materials Project"}, "ground_state": {"method": "r²SCAN", "program": "dft", "energy_above_hull_meV_per_atom": 0, "magnetic_order": "none"}, "notes_on_the_results": {"notes": ["No barrier is given for interstitial Al, since the search in the learned potential failed to reach the saddle of a hop that may decide the barrier, and a second search, in PET-OMat, gave no sound path either. So DFT had no sound path to calculate. The search ran in the learned potential PET-MAD, in a supercell of 154 atoms that repeats every 8.9 Å, with the crystal's lattice held. The interstitial and its saddles were then relaxed again in a cell of 308 atoms (8.9 Å), whose energies are given. In PET-MAD the perfect supercell is slightly unstable: relaxed from small random shifts, its atoms end up to 0.15 Å from their sites, and its energy falls by 0.3 meV per atom, or 0.05 eV in all. The hops are those of the distorted supercell, with one of each kind standing for the rest. The interstitial is at (0.67, 0.33, 0.21), with 6 C at 2.10 to 2.38 Å and 6 Al at 2.38 to 2.52 Å. Energies are counted from the interstitial's lowest form. The lowest hop is one in which 2 atoms move together, by 2.15 and 2.15 Å, with its saddle at 1.09 eV. Of 6 candidate hops, 1 was followed to a saddle. As the potential relaxes them, without DFT, the hops that it followed to a saddle cross the crystal in the ab plane at 1.09 eV, which is at best an upper limit. That figure doesn't count as a value. Halfway along, and roughly relaxed by the potential in the smaller cell, one hop whose saddle wasn't reached lies at 0.58 eV. The search broke down there, so that is no result. The search was then repeated with PET-OMat as the potential. As the potential relaxes them, without DFT, the hops that it followed to a saddle cross the crystal in the ab plane at 1.03 eV, which is at best an upper limit. That figure doesn't count as a value. Halfway along, and roughly relaxed by the potential in the smaller cell, one hop whose saddle wasn't reached lies at 0.59 eV. The search broke down there, so that is no result. Every barrier, place, length and energy here, but the perfect crystal's, comes from structures that the learned potential relaxed and DFT didn't. Fixed settings of the search for hops, unless a run says otherwise: BFGS relaxes the defect's forms to 0.015 eV/Å or for 150 steps, whichever comes first. A band starts with 5 to 9 images between its ends, and has springs of 1 eV/Å² and the improved tangent. FIRE moves it to 0.3 eV/Å or for 25 steps, and then, with its top image climbing and looser limits for the others, to 0.04 eV/Å or for 80 steps. A band that passes a resting place is split there. A top image that hasn't settled is then moved on its own, by BFGS. A hop is given up if its ends relax to other places, if over 0.12 eV/Å is left on its top image, or if an atom jumps over 2.2 Å between images. In a larger cell BFGS relaxes each form and saddle to 0.01 eV/Å or for 110 steps, with a saddle kept from moving along its band. Any band still running 120 minutes into the search is stopped, and so is any relaxation at 180 minutes. Within one search, any second potential only recalculates the energies, with no atom moved, and its figures aren't given here."]}, "run_times": {"this_calculation": ["The learned potential PET-MAD, relaxations and nudged elastic bands for an interstitial's hops (155 atoms, at least 1 path, minima and saddles relaxed again with 309 atoms): 4.5 min on 16 vCPUs (Intel Xeon).", "The learned potential PET-OMat, relaxations and nudged elastic bands for an interstitial's hops (155 atoms, at least 1 path, minima and saddles relaxed again with 309 atoms): 4.2 min on 16 vCPUs (Intel Xeon).", "Together these used 2.3 vCPU-hours."]}}